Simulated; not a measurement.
{"formula": "Sm2Fe15Al2", "space_group": "R-3m", "property": "magnetic ground state among collinear orders", "method": {"name": "r²SCAN", "program": "our DFT code", "known_error": "On metals of V to Ni other than oxides and halides in our tests, it told rightly whether a magnet has a net moment or is an antiferromagnet in 82 of 96, made strong magnets' net moments 14% too large on average, and gave moments to 13 of 22 that have no magnetic order. Its competing phases and elements may have used any of our builds. Put on one zero, their energies agreed within 0.13 meV per atom in nine of ten, but about one magnetic run in fifty ended in another state."}, "notes": ["The moments are spins alone, and a site's is that within a sphere whose radius is about 0.4 of its atom's shortest bond.", "A label such as Fe1 counts that element's sites, in the structure's order.", "Moments that are too large can reverse the polarisation's sign, as they do in iron.", "Sm is calculated as trivalent, with its 4f electrons held in the core, so their moment and levels are left out. Its PAW file is pslibrary's, regenerated with an added f projector that was set by agreement with VASP.", "r²SCAN puts the magnetic metals Cr, Fe and Co too low in energy beside many of their compounds, so one that has been made can seem unstable, most of all where that element is among its competing phases.", "In our tests r²SCAN made most magnetic metals' net moments too large, a few by over half. A weak moment can be several times too large, and even a large one may not be real."], "caution": "Some of these results are doubtful; see the notes after them.", "values": {"magnetic_order_without_4f_moments": "ferromagnetic", "kind_of_order_is_decided_in_this_method": true, "net_moment_without_4f_moments_μB_per_formula_unit": 36.91, "magnetisation_without_4f_moments_T": 1.59, "site_moments_without_4f_moments_μB": {"Sm": -0.36, "Fe1": 2.5, "Fe2": 2.81, "Fe3": 2.78, "Al": -0.14}, "spin_polarisation_at_fermi_level_percent_without_4f_moments": -51, "list_of_orders": [{"order": "parallel spins", "energy_meV_per_magnetic_atom": 0}, {"order": "spins opposed in half of the Fe1–Fe2 pairs at 2.47 Å, none of the Fe2–Fe2 pairs at 2.52 Å and all of the Fe3–Fe3 pairs at 3.95 Å", "energy_meV_per_magnetic_atom": 120}, {"order": "spins opposed in half of the Fe1–Fe2 pairs at 2.47 Å, all of the Fe2–Fe2 pairs at 2.52 Å and none of the Fe3–Fe3 pairs at 3.95 Å", "energy_meV_per_magnetic_atom": 186}, {"order": "spins opposed in all of the Fe1–Fe2 pairs at 2.47 Å, none of the Fe2–Fe2 pairs at 2.52 Å and none of the Fe3–Fe3 pairs at 3.95 Å", "energy_meV_per_magnetic_atom": 272}]}, "structure": {"cell": {"a": 8.627, "c": 12.576}, "sites": [["Sm", "6c", 0, 0, 0.3472], ["Fe", "9d", 0.5, 0, 0.5], ["Fe", "18f", 0.2922, 0, 0], ["Fe", "18h", 0.1662, 0.8338, 0.1762], ["Al", "6c", 0, 0, 0.1028]], "relaxed_in": "r²SCAN", "starting_structure": "a calculated one from the Materials Project"}, "ground_state": {"method": "r²SCAN", "program": "our DFT code", "energy_above_hull_meV_per_atom": 82}, "notes_on_the_results": {"notes": ["By their coarse meshes of k-points, the list's energies can be several meV off.", "The polarisation is averaged over about 0.1 eV, and is negative since it favours the minority spin.", "The opposed moments on Sm are too small to count in the order's name, and over 0.5 μB they would make it ferrimagnetic.", "This is the lowest state found from 14 collinear starts. The list's distances and energies, per Fe, are from rougher runs with fewer k-points, on the structure relaxed from parallel spins. With the two compared states relaxed and with the full k-points, the best other state lies 105 meV per Fe higher. The list leaves out further states, from +194 up."]}}